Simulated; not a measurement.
{"formula": "Tl2WBr6", "space_group": "I4/m", "property": "band gap", "method": {"name": "HSE06, without phonons or spin–orbit coupling", "program": "dft", "known_error": "In our one test on a magnet of a 4d or 5d metal HSE06's gap was about 2 eV wider than the measured one, and in 44 magnetic insulators of 3d metals it missed by 0.7 eV on average."}, "notes": ["Whether the gap is direct is judged in the zone of the magnetic cell, which is twice as large as the crystal's primitive cell and folds its bands.", "Spin–orbit coupling, which is left out, may narrow this gap.", "In our tests on 202 insulators with thallium, it took 0.15 eV off the gap in the median, and up to 1.0.", "An atomic sphere holds only a third to three quarters of a 4d or 5d ion's spin.", "The remaining notes are on the crystal's structure and ground state.", "The magnetic orders were compared without spin–orbit coupling, which is strong on W, and can change which is lowest.", "r²SCAN+U+rVV10 can choose the wrong magnetic order, or give one to a crystal that really has none."], "caution": "The crystal's structure or ground state is in some doubt; see the notes after the results.", "values": {"band_gap_eV": 1.11, "gap_type": "indirect", "least_direct_gap_eV": 1.26, "band_gap_with_spin_orbit_eV": null, "sizes_of_the_largest_moments_within_atomic_spheres_μB": {"W": 1.32}}, "structure": {"cell": {"a": 7.025, "c": 11.092}, "sites": [["Tl", "4d", 0, 0.5, 0.25], ["W", "2a", 0, 0, 0], ["Br", "4e", 0, 0, 0.2341], ["Br", "8h", 0.1999, 0.2994, 0]], "relaxed_in": "r²SCAN+U+rVV10 (U = 3 eV on W)", "starting_structure": "a calculated one, made by putting other elements into a structure from the Materials Project or the Crystallography Open Database and relaxing it with the learned potential PET-OMat"}, "ground_state": {"method": "r²SCAN+U+rVV10", "program": "dft", "energy_above_hull_meV_per_atom": 0, "band_gap_eV": 1.33, "band_gap_with_spin_orbit_eV": 1.28, "magnetic_order": "antiferromagnetic"}, "notes_on_the_results": {"notes": ["HSE06 with spin–orbit coupling isn't set up here for magnets. The change that the coupling makes in r²SCAN+U+rVV10 would leave a gap of 1.07 eV, but what it does to this partly filled shell there needn't hold in HSE06.", "The remaining notes are on the crystal's structure and ground state.", "The gap in r²SCAN+U+rVV10 may be too narrow, but a U on Mo or W can also open a gap in a crystal that is really a metal."]}, "run_times": {"this_property": ["HSE06 single point with band energies (18 atoms, 18 k-points, bands at 4 k-points, spin-polarised): 42 s on 16 vCPUs (Intel Xeon).", "HSE06 single point with band energies (18 atoms, 18 k-points, bands at 4 k-points, spin-polarised): 36 s on 32 vCPUs (Intel Xeon).", "PBEsol+U single point, 2 runs (18 atoms, 4 k-points, spin-polarised): 7 to 8 s each on 4 vCPUs (Intel Xeon).", "PBEsol+U search for the lowest filling of the orbitals (18 atoms, 4 k-points, spin-polarised, light settings): 59 s on 4 vCPUs (Intel Xeon).", "Together these used 35 vCPU-minutes."]}}